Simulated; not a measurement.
{"formula": "Ra2LuBiO6", "space_group": "Fm-3m", "property": "electric field gradients and quadrupole couplings", "method": {"name": "r²SCAN", "program": "dft", "known_error": "In our tests on 74 crystals, 83 quadrupole couplings of various elements lay typically 10% from the measured ones, and within 25% four times in five, though small ones can be far off."}, "notes": ["The gradients are for atoms at rest. Vzz is the tensor's principal value of largest size. A coupling is the size of eQVzz/h, for the isotope's tabulated quadrupole moment Q (Stone, IAEA, INDC(NDS)-0833, 2021).", "Spin–orbit coupling is left out, which can move the gradients at and beside Lu and Bi. In our tests it moved some heavy elements' by next to nothing, and Bi's in Bi₂Se₃ by over half.", "The remaining notes are on the crystal's structure and ground state.", "Nearly all the compounds of Ra from which the hull is built are copies of like elements' compounds, so a missing competing phase is likelier than usual.", "The gap in r²SCAN is typically 20 to 30% too narrow, by our tests."], "structure": {"cell": {"a": 8.616}, "sites": [["Ra", "8c", 0.25, 0.25, 0.25], ["Lu", "4a", 0, 0, 0], ["Bi", "4b", 0.5, 0.5, 0.5], ["O", "24e", 0.2549, 0, 0]], "relaxed_in": "r²SCAN", "starting_structure": "a guess, made by putting other elements into another crystal's structure, with its cell estimated from like compounds, by learned potentials and a fit to DFT's volumes"}, "values": {"sites": {"Ra": {"Vzz_1e21_V_per_m2": 0.0}, "Lu": {"Vzz_1e21_V_per_m2": 0.0}, "Bi": {"Vzz_1e21_V_per_m2": 0.0}, "O": {"Vzz_1e21_V_per_m2": 8.93, "asymmetry": 0.0, "Vzz_axis": "along ⟨100⟩ (along its bonds to Bi and Lu)", "isotope": "17O", "quadrupole_coupling_size_MHz": 5.53, "highest_NQR_line_MHz": 1.66}}}, "ground_state": {"method": "r²SCAN", "program": "dft", "energy_above_hull_meV_per_atom": 0, "magnetic_order": "none"}, "notes_on_the_results": {"notes": ["Among the atoms of O, Vzz lies along 3 different directions.", "By Löwdin's projections, O's p orbital along the axis of Vzz holds 1.51 electrons, and the two across it 1.75 each on average. These counts move charge from anions to cations, so they compare only between sites with like neighbours, and to about 0.03 electron. In our tests such counts followed large changes of a gradient, but not always those of about 10%."]}, "run_times": {"this_property": ["r²SCAN single point with electric field gradients (10 atoms, 6×6×6 k-mesh): 16 s on 4 vCPUs (Intel Xeon).", "r²SCAN single point (10 atoms, 6×6×6 k-mesh): 10 s on 4 vCPUs (Intel Xeon).", "Together these used 1.7 vCPU-minutes."]}}